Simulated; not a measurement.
{"formula": "Na2FeF5", "space_group": "C2/c", "property": "magnetic ground state among collinear orders", "method": {"name": "r²SCAN+U (U = 2.5 eV on Fe)", "program": "dft", "known_error": "On oxides and halides with a U in our tests, it told rightly whether a magnet has a net moment or is an antiferromagnet in 158 of 184, missed measured ordered moments by 0.3 μB on average, and gave an order to 10 of 11 that really have none. Its competing phases and elements may have used any of our builds. Put on one zero, their energies agreed within 0.13 meV per atom in nine of ten, but about one magnetic run in fifty ended in another state."}, "notes": ["The moments are spins alone, and a site's is that within a sphere whose radius is about 0.4 of its atom's shortest bond.", "A label such as F2 counts that element's sites, in the structure's order.", "In our tests on five chlorides and bromides, the gap in r²SCAN with a U was up to 1.5 eV too narrow. We have tested no fluoride, whose gap may be several eV too narrow."], "caution": "Some of these results are doubtful; see the notes after them.", "structure": {"cell": {"a": 11.516, "b": 5.398, "c": 7.442, "beta": 113.36}, "sites": [["Na", "8f", 0.1393, 0.5006, 0.2575], ["Fe", "4a", 0, 0, 0], ["F", "4e", 0, 0.8475, 0.25], ["F", "8f", 0.0713, 0.3059, 0.4613], ["F", "8f", 0.1647, 0.1358, 0.1354]], "relaxed_in": "r²SCAN+U (U = 2.5 eV on Fe)", "starting_structure": "a calculated one from the Alexandria database"}, "values": {"magnetic_order": "antiferromagnetic", "kind_of_order_is_decided_in_this_method": true, "net_moment_μB_per_formula_unit": 0.0, "site_moments_μB": {"Fe": [4.06, -4.06], "F2": [0.1, -0.1], "F3": [0.1, -0.1]}, "list_of_orders": [{"order": "spins opposed in all of the Fe–Fe pairs at 3.72 Å, none at 5.40 Å, none at 6.11 Å and all at 6.36 Å", "energy_meV_per_magnetic_atom": -20}, {"order": "the ground state's order (spins opposed in all of the Fe–Fe pairs at 3.72 Å, none at 5.40 Å, all at 6.11 Å and none at 6.36 Å)", "energy_meV_per_magnetic_atom": -20}, {"order": "spins opposed in all of the Fe–Fe pairs at 3.72 Å, all at 5.40 Å, half at 6.11 Å and half at 6.36 Å", "energy_meV_per_magnetic_atom": -20}, {"order": "spins opposed in half of the Fe–Fe pairs at 3.72 Å, none at 5.40 Å, half at 6.11 Å and all at 6.36 Å", "energy_meV_per_magnetic_atom": -10.3}, {"order": "parallel spins", "energy_meV_per_magnetic_atom": 0}]}, "ground_state": {"method": "r²SCAN+U", "program": "dft", "energy_above_hull_meV_per_atom": 11}, "notes_on_the_results": {"notes": ["By their coarse meshes of k-points, the list's energies can be several meV off.", "Spins are opposed in all of the Fe–Fe pairs at 3.72 Å. The spins form alternating (001) layers, 3.4 Å apart.", "This is the lowest state found from ten collinear starts. The list's distances and energies, per Fe, are from rougher runs with fewer k-points, on the structure relaxed from parallel spins. With the full k-points, and relaxed only where that promised a gain, this state lies 20 meV per Fe below parallel spins. Relaxing this order promised next to no gain, so its structure is the one to which the parallel start relaxed. The list leaves out further states, from −10.2 up."]}}